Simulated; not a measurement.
{"formula": "La3Mg4Al2", "space_group": "C2/m", "property": "relaxed structure and formation energy", "method": {"name": "r²SCAN", "program": "dft", "known_error": "On alloys and other crystals with few anions or none in our tests, it missed measured formation enthalpies by 0.05 eV per atom and volumes by 1.5% on average. Its competing phases and elements may have used any of our builds. Put on one zero, their energies agreed within 0.13 meV per atom in nine of ten, but about one magnetic run in fifty ended in another state."}, "notes": ["A learned potential took the relaxation's first steps, and DFT finished it. No distortion of lower symmetry was looked for, except any that an order of spins or orbitals brings, so the crystal may be unstable against one.", "The hull is built from a list of measured and predicted phases of these elements, in the same method. Most of those were relaxed by a learned potential and then loosely by DFT, which in a few left the potential's cell as it was.", "The states at the Fermi level are averaged over about 0.1 eV.", "A label such as La1 counts that element's sites, in the structure's order.", "The formation energy is relative to double hcp La, hcp Mg and fcc Al.", "Our list of phases has no other structure of this formula, so none was compared."], "values": {"formation_energy_eV_per_atom": -0.186, "energy_above_hull_meV_per_atom": 102, "cohesive_energy_eV_per_atom": 3.05, "band_gap_eV": 0.0, "states_at_fermi_level_per_eV_per_atom": 0.71, "unenhanced_sommerfeld_coefficient_mJ_per_K2_per_mol_of_atoms": 1.68, "density_g_per_cm3": 3.81, "volume_Å3_per_atom": 27.5, "magnetic_order": "none", "dimensions_of_bonding": 3, "is_polar": false, "nearest_neighbours_Å": {"Mg–Al": 2.81, "Mg–Mg": 2.94, "La–Al": 3.18}, "neighbours": {"La1": "2 Al at 3.18 Å, 6 Mg (4 at 3.46 and 2 at 3.54 Å) and 4 La at 3.78 Å [cuboctahedron]", "La2": "4 Al (1 at 3.28, 2 at 3.42 and 1 at 3.62 Å), 9 Mg at 3.37 to 3.85 Å and 2 La at 3.78 Å", "Mg1": "3 Al (2 at 2.81 and 1 at 2.89 Å), 2 Mg at 2.94 and 3.02 Å and 5 La (2 at 3.37, 1 at 3.53 and 2 at 3.66 Å)", "Mg2": "3 Mg (1 at 3.02 and 2 at 3.33 Å), 2 Al at 3.25 Å and 7 La at 3.46 to 3.85 Å", "Al": "5 Mg (2 at 2.81, 1 at 2.89 and 2 at 3.25 Å) and 5 La at 3.18 to 3.62 Å"}, "lowest_mixture_of_other_formulas": [{"formula": "LaMg3", "space_group": "Fm-3m", "share_of_atoms": 0.593, "formation_energy_eV_per_atom": -0.152, "structure_is_from": "the Materials Project"}, {"formula": "LaAl", "space_group": "Cmcm", "share_of_atoms": 0.296, "formation_energy_eV_per_atom": -0.466, "structure_is_from": "the Materials Project"}, {"formula": "LaAl2", "space_group": "Fd-3m", "share_of_atoms": 0.111, "formation_energy_eV_per_atom": -0.541, "structure_is_from": "the Materials Project"}], "energy_above_that_mixture_meV_per_atom": 102}, "structure": {"cell": {"a": 11.333, "b": 4.86, "c": 9.925, "beta": 115.12}, "sites": [["La", "2a", 0, 0, 0], ["La", "4i", 0.486, 0, 0.7017], ["Mg", "4i", 0.1426, 0, 0.5545], ["Mg", "4i", 0.2595, 0, 0.8903], ["Al", "4i", 0.2344, 0, 0.3234]], "relaxed_in": "r²SCAN", "before_relaxation": {"source": "a calculated one from the Alexandria database", "space_group": "C2/m", "cell": {"a": 11.265, "b": 4.863, "c": 9.973, "beta": 115.27}, "sites": [["La", "2a", 0, 0, 0], ["La", "4i", 0.486, 0, 0.7004], ["Mg", "4i", 0.1426, 0, 0.5548], ["Mg", "4i", 0.2605, 0, 0.8923], ["Al", "4i", 0.2326, 0, 0.3223]]}}, "notes_on_the_results": {"notes": ["No lower state came from starting with parallel or opposed spins."]}, "run_times": {"relaxation_and_ground_state": ["The learned potential PET-MAD, first guess at the structure, which DFT may not use (9 atoms): 12 s on 4 vCPUs (Intel Xeon).", "r²SCAN single point, 4 runs (9 atoms): from 9 s (162 k-points, light settings) to 15 s (50 k-points, spin-polarised) on 4 vCPUs, summing to 45 s.", "r²SCAN single point, 10 runs: from 7 s to 16 s (both of those: 9 atoms, 144 k-points, spin-polarised, light settings) on 16 vCPUs, summing to 1.9 min.", "r²SCAN relaxation (9 atoms, 192 k-points, 5 steps): 12 s on 16 vCPUs (Intel Xeon).", "r²SCAN single point with band energies (9 atoms, 192 k-points, bands at 270 k-points): 13 s on 16 vCPUs (AMD EPYC).", "Together these used 41 vCPU-minutes."]}}